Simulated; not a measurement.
{"material": "amorphous SiO₂/largely crystalline HfO₂ with an oxide layer of 75% La and 25% Mg", "family": "dipole layers between amorphous silica and largely crystalline hafnia", "design": {"dopant": "La", "codopant": "Mg", "share": 25}, "added_cations_1e14_per_cm2": {"La": 5.44, "Mg": 1.81}, "method": "Learned potentials made this structure. NEP89 quenched the two films, and PET-MAD relaxed them, and then, with every mass set to 25 u, melted the middle of the stack at 5000 K, held it at 3200 K for 4.5 ps, cooled it to 1400 K in 9 ps and then to 100 K, and relaxed it. r²SCAN at 500 eV (PAW, Γ point, dipole correction) then relaxed it for up to 12 steps, towards 0.12 eV/Å. Atoms tagged 0 stayed where the potentials put them, and those tagged 2 moved as one body. The undoped stacks' and crystalline oxides' values were calculated beforehand in the DFT code, with the same PAW files. A threshold shift is the vacuum step of a blank, which is the same stack with a layer of HfO₂, less this stack's.", "check_against_measurements": "This method missed its check: for six elements, differences between mean shifts were 0.32 V off, where 0.25 was allowed and predicting no change gives 0.44. That supports a large change's direction, and not its size. The other quantities are unchecked.", "limits": "There is no silicon channel, gate metal or fixed charge, and the layer was put at the interface by hand. The potentials have no explicit long-range electrostatics. PET-MAD's energies favour large dipoles more than r²SCAN's do, so it probably exaggerates differences between layers. The slab's free faces can set its gap. The melt's height is fixed by an assumed volume for each oxide, which the added thickness mostly repeats.", "note": "This is one small glass. Its step scatters from glass to glass by 0.6 to 1.2 V, depending on the layer, so only the mean of many is a prediction. A state's shares are as the DFT code divides it among the atoms, and another division would give other shares.", "zero_of_the_shifts": "The blank only adds HfO₂ to HfO₂, which should shift nothing, yet its vacuum step lies 0.26 ± 0.05 V from that of the stack with no layer, for an unknown cause. So the zero of these shifts is unsure by about that much, and those from the blank were mostly more negative than the measured ones.", "threshold_shift_of_all_cells_V": {"mean": -0.544, "standard_error": 0.069, "cells": 126, "mean_from_the_stack_with_no_layer": -0.279}, "r2SCAN": {"vacuum_step_hafnia_less_silica_eV": -1.008, "slab_gap_eV": 3.851, "highest_filled_state_shares": {"Si": 0.0, "O": 0.94, "Hf": 0.01, "La": 0.04, "Mg": 0.0}, "lowest_empty_state_shares": {"Si": 0.0, "O": 0.44, "Hf": 0.52, "La": 0.03, "Mg": 0.01}, "threshold_shift_V": -0.532, "largest_force_left_eV_per_angstrom": 0.094, "dopants": {"La": {"effective_coordination_number": 5.59, "oxygen_bond_angstrom": 2.45, "share_of_its_oxygens_on_Si": 0.55, "share_of_its_oxygens_on_Hf": 0.69}, "Mg": {"effective_coordination_number": 4.78, "oxygen_bond_angstrom": 2.069, "share_of_its_oxygens_on_Si": 0.22, "share_of_its_oxygens_on_Hf": 1.0}}, "Si_O_Si_bridges": 40, "oxygens_on_one_Si": 16, "O_O_bonds": 0}, "structure_from_the_learned_potentials": {"cell_angstrom": [10.5, 10.5, 30.0], "elements": "Si O Si O O O O Si Si Si O Si Si O O O O O Si O O O Si Si O O Si O O Si Si O Si O O O O O Si O O Si O O O O O Si Si O O O O Si Si O O O O O O Si Si O O O O Si O Si O O O Hf Hf O Hf Hf O Hf Hf O O O O O O O O O Hf Hf Hf O O O O O O O Hf Hf Hf Hf O O O O Hf O O O Hf O O Hf O O O O O Hf O O O O O Hf O O O O Hf O Hf Hf Hf Hf O O O O O Hf O La O La La La O O O La O Mg O Mg O La O O O", "tags": "1111100100001101100111010101011000010011100001010010110000011100101110112221112112112111112221111212111212121111121222121121221211121111121112211111111111111111111", "positions_angstrom": [[6.123, 6.168, 9.802], [8.742, 7.79, 12.634], [0.555, 4.915, 15.154], [4.104, 3.246, 14.616], [7.12, 0.224, 9.96], [4.228, 0.771, 6.315], [3.615, 0.023, 8.669], [0.802, 7.004, 10.17], [8.544, 1.323, 6.431], [1.654, 8.799, 6.935], [7.317, 7.693, 6.412], [6.32, 3.353, 6.467], [8.642, 3.77, 11.419], [7.767, 3.092, 10.213], [10.498, 6.438, 8.856], [8.501, 5.382, 11.386], [0.851, 5.715, 11.173], [3.289, 8.769, 6.766], [4.272, 9.977, 7.284], [4.715, 10.094, 11.351], [10.249, 3.498, 15.193], [7.184, 5.909, 13.652], [1.027, 1.058, 6.146], [6.262, 3.068, 9.575], [3.034, 5.487, 8.332], [5.45, 2.026, 10.573], [7.544, 6.204, 7.054], [6.528, 6.869, 11.229], [8.376, 9.32, 8.295], [3.588, 4.739, 14.899], [6.239, 10.093, 13.814], [3.107, 3.1, 7.441], [0.102, 6.146, 7.276], [7.594, 2.522, 5.882], [7.888, 10.376, 6.015], [0.101, 10.35, 12.649], [9.104, 5.886, 6.748], [1.35, 9.315, 8.477], [1.092, 4.073, 10.95], [9.724, 0.18, 10.218], [2.336, 7.442, 9.845], [2.081, 4.222, 7.976], [1.308, 1.248, 7.752], [0.946, 4.78, 6.969], [2.177, 1.953, 5.368], [10.155, 3.341, 11.132], [8.712, 1.345, 8.075], [5.989, 0.515, 11.068], [7.343, 9.203, 7.015], [6.665, 4.953, 6.474], [4.466, 5.895, 14.157], [1.139, 9.95, 5.888], [8.325, 3.293, 12.938], [3.462, 6.271, 9.658], [8.544, 0.18, 9.199], [5.803, 9.532, 7.407], [6.145, 2.661, 7.945], [0.892, 7.412, 6.626], [7.179, 6.339, 8.633], [3.643, 5.232, 16.514], [1.46, 3.763, 9.389], [0.366, 10.021, 11.108], [2.012, 0.276, 8.863], [4.918, 3.121, 5.63], [3.667, 5.72, 11.132], [10.025, 1.533, 5.786], [1.701, 0.34, 10.485], [7.807, 6.57, 12.279], [5.729, 4.585, 9.797], [3.613, 2.255, 6.141], [4.85, 7.077, 9.334], [0.34, 8.369, 10.967], [2.051, 9.632, 22.783], [9.057, 7.961, 23.914], [0.318, 5.524, 22.305], [9.087, 1.743, 19.733], [9.054, 2.659, 21.72], [8.032, 9.574, 16.76], [9.067, 4.535, 22.811], [5.859, 6.98, 15.185], [5.48, 7.49, 20.084], [7.308, 6.716, 24.041], [6.028, 8.462, 13.722], [7.44, 1.069, 21.571], [5.556, 1.568, 23.488], [9.251, 9.942, 18.498], [9.308, 7.312, 18.299], [4.556, 3.03, 18.005], [6.827, 0.404, 17.639], [3.764, 1.17, 21.534], [3.798, 0.233, 23.32], [7.3, 0.232, 23.332], [5.555, 7.969, 23.907], [2.591, 8.717, 13.411], [3.852, 3.665, 21.07], [9.906, 5.798, 14.394], [0.826, 5.694, 16.543], [3.81, 9.155, 24.624], [6.982, 5.306, 16.129], [9.058, 1.565, 23.504], [7.447, 0.554, 19.563], [0.357, 5.484, 18.526], [3.088, 9.736, 15.27], [3.818, 5.527, 22.304], [3.8, 6.206, 20.328], [2.057, 1.569, 23.486], [7.459, 6.387, 20.219], [2.046, 7.062, 22.107], [7.624, 6.047, 17.954], [1.653, 9.787, 18.732], [5.787, 1.609, 19.85], [9.027, 4.701, 18.169], [2.078, 2.629, 21.641], [5.568, 4.541, 22.8], [3.961, 8.812, 19.94], [0.297, 0.231, 23.331], [5.548, 7.061, 22.101], [3.808, 6.714, 24.044], [4.799, 0.245, 14.226], [0.303, 9.151, 24.632], [7.329, 10.382, 14.987], [0.274, 0.477, 19.674], [7.297, 9.154, 24.632], [0.217, 9.034, 20.607], [2.067, 4.539, 22.802], [0.308, 6.71, 24.05], [7.303, 3.635, 21.266], [7.323, 5.525, 22.303], [0.294, 3.659, 21.251], [7.17, 8.99, 20.006], [1.76, 7.173, 18.393], [5.557, 9.634, 22.772], [3.875, 4.73, 18.545], [0.222, 6.371, 20.381], [8.247, 4.386, 14.708], [9.024, 7.949, 20.222], [5.546, 2.574, 21.664], [2.054, 7.964, 23.912], [3.866, 0.366, 16.747], [7.738, 2.609, 15.389], [0.267, 1.128, 21.578], [9.061, 7.058, 22.106], [9.051, 9.628, 22.786], [2.046, 8.042, 20.129], [1.602, 8.488, 15.9], [3.731, 0.73, 18.987], [6.81, 0.439, 12.522], [3.11, 1.587, 12.803], [5.549, 1.97, 16.113], [4.155, 7.814, 12.124], [4.308, 8.004, 15.904], [2.015, 4.926, 14.437], [5.568, 6.197, 18.484], [9.624, 1.298, 14.382], [2.076, 3.334, 11.952], [2.633, 6.984, 16.579], [1.942, 0.758, 14.525], [0.439, 8.839, 17.414], [9.765, 9.72, 15.785], [0.235, 8.145, 13.815], [1.97, 4.407, 18.809], [1.796, 1.795, 19.725], [7.186, 7.792, 16.667]]}, "structure_after_r2SCAN": {"cell_angstrom": [10.5, 10.5, 30.0], "elements": "Si O Si O O O O Si Si Si O Si Si O O O O O Si O O O Si Si O O Si O O Si Si O Si O O O O O Si O O Si O O O O O Si Si O O O O Si Si O O O O O O Si Si O O O O Si O Si O O O Hf Hf O Hf Hf O Hf Hf O O O O O O O O O Hf Hf Hf O O O O O O O Hf Hf Hf Hf O O O O Hf O O O Hf O O Hf O O O O O Hf O O O O O Hf O O O O Hf O Hf Hf Hf Hf O O O O O Hf O La O La La La O O O La O Mg O Mg O La O O O", "tags": "1111100100001101100111010101011000010011100001010010110000011100101110112221112112112111112221111212111212121111121222121121221211121111121112211111111111111111111", "positions_angstrom": [[6.1, 6.172, 9.782], [8.712, 7.801, 12.586], [0.539, 4.923, 15.058], [4.07, 3.244, 14.534], [7.115, 0.229, 9.94], [4.228, 0.771, 6.315], [3.615, 0.023, 8.669], [0.795, 7.006, 10.168], [8.544, 1.323, 6.431], [1.654, 8.799, 6.935], [7.317, 7.693, 6.412], [6.32, 3.353, 6.467], [8.624, 3.78, 11.389], [7.756, 3.092, 10.19], [10.498, 6.438, 8.856], [8.481, 5.39, 11.344], [0.843, 5.72, 11.169], [3.289, 8.769, 6.766], [4.272, 9.977, 7.284], [4.704, 10.109, 11.318], [10.249, 3.501, 15.115], [7.166, 5.904, 13.602], [1.027, 1.058, 6.146], [6.251, 3.076, 9.565], [3.034, 5.487, 8.332], [5.437, 2.032, 10.554], [7.544, 6.204, 7.054], [6.5, 6.876, 11.203], [8.376, 9.32, 8.295], [3.555, 4.743, 14.794], [6.216, 10.077, 13.754], [3.107, 3.1, 7.441], [0.102, 6.146, 7.276], [7.594, 2.522, 5.882], [7.888, 10.376, 6.015], [0.06, 10.357, 12.624], [9.104, 5.886, 6.748], [1.35, 9.315, 8.477], [1.077, 4.079, 10.938], [9.734, 0.2, 10.2], [2.326, 7.444, 9.837], [2.081, 4.222, 7.976], [1.308, 1.248, 7.752], [0.946, 4.78, 6.969], [2.177, 1.953, 5.368], [10.137, 3.356, 11.099], [8.712, 1.345, 8.075], [5.98, 0.523, 11.038], [7.343, 9.203, 7.015], [6.665, 4.953, 6.474], [4.446, 5.891, 14.061], [1.139, 9.95, 5.888], [8.3, 3.298, 12.902], [3.458, 6.285, 9.638], [8.544, 0.18, 9.199], [5.803, 9.532, 7.407], [6.145, 2.661, 7.945], [0.892, 7.412, 6.626], [7.179, 6.339, 8.633], [3.609, 5.223, 16.409], [1.459, 3.761, 9.383], [0.357, 10.022, 11.096], [2.012, 0.276, 8.863], [4.918, 3.121, 5.63], [3.68, 5.723, 11.099], [10.025, 1.533, 5.786], [1.703, 0.333, 10.487], [7.781, 6.578, 12.236], [5.713, 4.589, 9.773], [3.613, 2.255, 6.141], [4.839, 7.088, 9.294], [0.324, 8.376, 10.948], [2.007, 9.656, 22.664], [9.014, 7.984, 23.794], [0.274, 5.548, 22.186], [9.043, 1.759, 19.625], [9.009, 2.683, 21.607], [7.987, 9.566, 16.686], [9.023, 4.558, 22.691], [5.825, 6.959, 15.116], [5.428, 7.51, 19.967], [7.264, 6.74, 23.922], [6.022, 8.451, 13.66], [7.398, 1.107, 21.462], [5.512, 1.592, 23.368], [9.188, 9.932, 18.434], [9.291, 7.319, 18.182], [4.493, 3.015, 17.903], [6.784, 0.408, 17.549], [3.718, 1.213, 21.428], [3.755, 0.257, 23.201], [7.256, 0.256, 23.212], [5.511, 7.993, 23.787], [2.53, 8.718, 13.333], [3.813, 3.697, 20.934], [9.869, 5.802, 14.33], [0.82, 5.704, 16.442], [3.766, 9.179, 24.504], [6.921, 5.284, 16.058], [9.014, 1.588, 23.384], [7.402, 0.569, 19.461], [0.326, 5.489, 18.412], [3.051, 9.75, 15.195], [3.774, 5.551, 22.184], [3.749, 6.238, 20.219], [2.013, 1.592, 23.366], [7.424, 6.402, 20.098], [2.003, 7.086, 21.987], [7.586, 6.05, 17.86], [1.602, 9.794, 18.639], [5.745, 1.624, 19.75], [9.002, 4.711, 18.014], [2.032, 2.654, 21.52], [5.524, 4.565, 22.681], [3.916, 8.837, 19.847], [0.253, 0.254, 23.211], [5.504, 7.085, 21.982], [3.764, 6.738, 23.925], [4.771, 0.221, 14.16], [0.26, 9.174, 24.512], [7.283, 10.386, 14.937], [0.228, 0.492, 19.572], [7.253, 9.177, 24.512], [0.172, 9.05, 20.523], [2.023, 4.562, 22.682], [0.264, 6.734, 23.931], [7.259, 3.667, 21.146], [7.279, 5.549, 22.184], [0.247, 3.688, 21.133], [7.113, 9.001, 19.914], [1.714, 7.186, 18.291], [5.513, 9.657, 22.652], [3.844, 4.719, 18.441], [0.175, 6.386, 20.265], [8.229, 4.389, 14.665], [8.99, 7.97, 20.102], [5.5, 2.596, 21.546], [2.01, 7.988, 23.792], [3.84, 0.357, 16.666], [7.744, 2.608, 15.352], [0.222, 1.158, 21.466], [9.017, 7.081, 21.986], [9.008, 9.652, 22.666], [2.006, 8.056, 20.02], [1.57, 8.503, 15.83], [3.684, 0.73, 18.89], [6.799, 0.447, 12.486], [3.13, 1.589, 12.73], [5.529, 1.964, 16.03], [4.13, 7.822, 12.089], [4.273, 7.997, 15.809], [1.987, 4.959, 14.322], [5.523, 6.186, 18.384], [9.578, 1.308, 14.342], [2.054, 3.34, 11.939], [2.605, 6.987, 16.483], [1.939, 0.77, 14.449], [0.396, 8.825, 17.333], [9.725, 9.721, 15.725], [0.196, 8.157, 13.784], [1.936, 4.427, 18.71], [1.747, 1.81, 19.619], [7.158, 7.779, 16.584]]}, "run_times": ["melt and quench of 2 cells with the learned potential PET-MAD, 64 runs (163 atoms): 2,056 to 5,463 s each on 4 vCPUs (AMD EPYC, Intel Xeon).", "r²SCAN relaxation, 126 runs (163 atoms): 130 to 1,142 s each on 16 vCPUs (AMD EPYC, Intel Xeon).", "HSE06 single point, 4 runs (163 atoms): 418 to 1,018 s each on 16 vCPUs (AMD EPYC, Intel Xeon)."]}